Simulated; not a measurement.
{"formula": "C11H16BNO4", "space_group": "P2_1", "property": "spin–orbit splittings at the band edges", "method": {"name": "r²SCAN with spin–orbit coupling", "program": "dft", "known_error": "In our tests on 11 semiconductors with no atom heavier than tellurium, r²SCAN's split-off energies were typically 5% under the measured ones (in Carrier and Wei, arXiv:cond-mat/0403409), while its gaps are usually too narrow, and its spin splittings have had only one test against measurement (Sakano et al., arXiv:1205.3005)."}, "notes": ["The bands, and so the gap, were made self-consistent with spin–orbit coupling, with no atom moved.", "Coordinates of k are in the reciprocal axes of the conventional cell.", "The remaining notes are on the crystal's structure and ground state.", "In a crystal of molecules, the gap in r²SCAN+rVV10 was typically 35 to 45% narrower than by G₀W₀ in our tests."], "structure": {"cell": {"a": 5.606, "b": 8.918, "c": 11.498, "beta": 92.51}, "sites": [["C", "2a", 0.0022, 0, 0.0548], ["C", "2a", 0.0483, 0.9472, 0.6588], ["C", "2a", 0.0553, 0.8505, 0.563], ["C", "2a", 0.0921, 0.8654, 0.1263], ["C", "2a", 0.129, 0.3478, 0.5221], ["C", "2a", 0.1143, 0.0784, 0.2534], ["C", "2a", 0.1511, 0.5407, 0.3333], ["C", "2a", 0.2369, 0.4773, 0.0104], ["C", "2a", 0.2498, 0.937, 0.2225], ["C", "2a", 0.3246, 0.4424, 0.5123], ["C", "2a", 0.3362, 0.5388, 0.4176], ["H", "2a", 0.058, 0.3053, 0.8377], ["H", "2a", -0.0242, 0.0555, 0.3146], ["H", "2a", 0.0802, 0.2214, 0.1076], ["H", "2a", 0.1323, 0.0311, 0.9911], ["H", "2a", 0.1206, 0.2716, 0.5955], ["H", "2a", 0.1799, 0.6614, 0.8484], ["H", "2a", 0.1621, 0.6144, 0.2587], ["H", "2a", 0.2069, 0.7758, 0.5555], ["H", "2a", 0.1905, 0.7875, 0.0733], ["H", "2a", 0.2263, 0.1696, 0.2872], ["H", "2a", 0.2761, 0.8635, 0.2977], ["H", "2a", 0.4165, 0.0785, 0.8779], ["H", "2a", 0.4241, 0.9659, 0.1898], ["H", "2a", 0.4688, 0.4411, 0.5781], ["H", "2a", 0.49, 0.6114, 0.4096], ["H", "2a", 0.5081, 0.8355, 0.8407], ["B", "2a", 0.2539, 0.9508, 0.7558], ["O", "2a", 0.2515, 0.3628, 0.075], ["O", "2a", 0.2998, 0.0839, 0.8112], ["O", "2a", 0.3723, 0.8203, 0.7832], ["O", "2a", 0.3982, 0.572, -0.0019], ["N", "2a", -0.0068, 0.1272, 0.14]], "relaxed_in": "r²SCAN+rVV10", "starting_structure": "a measured one from the Crystallography Open Database"}, "values": {"r²SCAN_gap_without_the_coupling_eV": 4.43, "r²SCAN_gap_with_the_coupling_eV": 4.43, "valence_top_at": "zone-boundary point k = (0.5, 0, −0.5)", "conduction_bottom_at": "zone-boundary point k = (0, 0, 0.5)", "valence_spin_splitting_meV": 0, "valence_spin_splitting_coefficient_α_eV_Å": "under 0.05", "conduction_spin_splitting_meV": 0, "conduction_spin_splitting_coefficient_α_eV_Å": "under 0.05"}, "ground_state": {"method": "r²SCAN+rVV10", "program": "dft", "energy_above_hull_meV_per_atom": 142, "magnetic_order": "none"}, "notes_on_the_results": {"notes": ["Without the coupling, neither edge is a threefold level that lies clear of the other bands, so no split-off energy is given.", "Spins at the valence edge: the band's two branches lie within 1 meV of each other. Near the zone-boundary point k = (0.5, 0, −0.5) they have no splitting that is linear in k, or one with a coefficient under 0.05 eV Å.", "Spins at the conduction edge: the band's two branches lie within 1 meV of each other. Near the zone-boundary point k = (0, 0, 0.5) they have no splitting that is linear in k, or one with a coefficient under 0.05 eV Å.", "The remaining notes are on the crystal's structure and ground state.", "Its volume ends 7% smaller than in the measured structure from which it began. The calculation leaves out thermal and zero-point expansion."]}, "run_times": {"this_property": ["r²SCAN single point, 2 runs (66 atoms): 17 s (16 k-points) and 34 s (72 k-points) on 16 vCPUs (Intel Xeon).", "r²SCAN single point with band energies, 2 runs (66 atoms, 16 k-points): 16 s (bands at 31 k-points) and 65 s (bands at 53 k-points) on 16 vCPUs.", "r²SCAN+SOC single point with band energies (66 atoms, 16 k-points, with a search for the band edges over many further k-points): 2.1 min on 16 vCPUs (Intel Xeon).", "Together these used 68 vCPU-minutes."]}}